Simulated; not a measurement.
{"formula": "Na2FeTeO6", "space_group": "R3", "property": "electric field gradients and quadrupole couplings", "method": {"name": "r²SCAN+U (U = 2.5 eV on Fe)", "program": "dft", "known_error": "In our tests on 74 crystals, none a known magnet or with a U, 83 quadrupole couplings lay typically 10% from the measured ones, but small ones can be far off, and in four salts with nearly degenerate d orbitals Fe's Mössbauer splittings were mostly 1.6 to 3 times too large."}, "notes": ["The gradients are for atoms at rest. Vzz is the tensor's principal value of largest size. A coupling is the size of eQVzz/h, for the isotope's tabulated quadrupole moment Q (Stone, IAEA, INDC(NDS)-0833, 2021). A site's number counts its element's sites in the structure's order.", "Spin–orbit coupling is left out, which can move the gradients at and beside Te. In our tests it moved some heavy elements' by next to nothing, and Bi's in Bi₂Se₃ by over half.", "The remaining notes are on the crystal's structure and ground state.", "In our tests on oxides, the gap in r²SCAN with a U missed measured ones by 0.5 eV on average, and was about as often too wide as too narrow.", "r²SCAN+U can choose the wrong magnetic order, or give one to a crystal that really has none."], "caution": "Some of these results are doubtful; see the notes after them.", "values": {"sites": {"Na1": {"Vzz_1e21_V_per_m2": -0.51, "asymmetry": 0.14, "Vzz_axis": "at 13° to its shortest bond (to O)", "isotope": "23Na", "quadrupole_coupling_size_MHz": 1.29, "highest_NQR_line_MHz": 0.646}, "Na2": {"Vzz_1e21_V_per_m2": -0.3, "asymmetry": 0.64, "Vzz_axis": "at 49° to its shortest bond (to O)", "isotope": "23Na", "quadrupole_coupling_size_MHz": 0.745, "highest_NQR_line_MHz": 0.397}, "Fe": {"Vzz_1e21_V_per_m2": 1.89, "asymmetry": 0.69}, "Te": {"Vzz_1e21_V_per_m2": 5.78, "asymmetry": 0.9}, "O1": {"Vzz_1e21_V_per_m2": 11.0, "asymmetry": 0.32, "isotope": "17O", "quadrupole_coupling_size_MHz": 6.81, "highest_NQR_line_MHz": 2.0}, "O2": {"Vzz_1e21_V_per_m2": 9.63, "asymmetry": 0.43, "isotope": "17O", "quadrupole_coupling_size_MHz": 5.96, "highest_NQR_line_MHz": 1.73}}}, "structure": {"cell": {"a": 5.182, "c": 15.808}, "sites": [["Na", "3a", 0, 0, 0], ["Na", "3a", 0, 0, 0.2803], ["Fe", "3a", 0, 0, 0.4772], ["Te", "3a", 0, 0, 0.8002], ["O", "9b", 0.0041, 0.3894, 0.0683], ["O", "9b", 0.0573, 0.712, 0.5402]], "relaxed_in": "r²SCAN+U (U = 2.5 eV on Fe)", "starting_structure": "a calculated one, made by putting other elements into a structure from the Materials Project or the Crystallography Open Database and relaxing it with the learned potential PET-OMat"}, "ground_state": {"method": "r²SCAN+U", "program": "dft", "energy_above_hull_meV_per_atom": 16, "magnetic_order": "ferromagnetic", "kind_of_order_is_decided_in_this_method": false}, "notes_on_the_results": {"notes": ["The gradients are those of the magnetic state, whose order, uneven filling of the orbitals or slight distortion can give a site a gradient or an asymmetry that the structure's symmetry forbids. Where it makes a site's atoms differ, the largest is given. Vzz runs from −9.7 to +11.0 at O1 and from −9.50 to +9.63 at O2. An NQR line leaves out the hyperfine field of that order, which would split it.", "Where the asymmetry is near 1, Vzz's sign and axis say little.", "The remaining notes are on the crystal's structure and ground state.", "The magnetic order is undecided, since the lowest states are too close to rank with confidence.", "A distortion to a lower symmetry strains the crystal by up to 2.5% and shifts atoms by up to 0.08 Å, which is averaged out in the structure that is given.", "The electrons with a U may settle in several states, and this is the lowest that a search found in this cell."]}, "run_times": {"this_property": ["r²SCAN+U single point with electric field gradients (10 atoms, 336 k-points, spin-polarised): 97 s on 16 vCPUs (Intel Xeon)."]}}